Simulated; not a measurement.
{"property": "core-level binding energies and their shifts (XPS)", "surface": "bare Si(111), with adatoms and rest atoms (2×2)", "species": "MoO2Cl2 (dichlorodioxomolybdenum), after a reaction on the surface. It is split into ClMoO2 (bonded to the surface's Si) and Cl (bonded to the surface's Si). Within the adsorbate 1 Mo–Cl bond opened. Within the slab 2 Si–Si bonds opened and 1 Si–Si bond formed.", "structure_from": "r²SCAN+rVV10 in our DFT code relaxed it, after a search with a learned potential. That search was for the whole adsorbate and met this product on the way, so other products may lie lower, and the barrier to it wasn't calculated. In that functional it lies at -3.99 eV from the clean slab and the free adsorbate.", "series": ["Core levels of the products of the adsorption of MoO2Cl2 on Si(111), changing how the surface is ended"], "slab": "The slab was cut from the bulk crystal, with 3 bilayers, adatoms on T4 sites and an H-capped back. The lowest bilayer and its H are held. Here its cell has 75 Si, 12 H, Mo, 2 O and 2 Cl in all, on 1.54 nm², which makes 0.65 of the added species per nm². The (2×2) pattern is a model of the real face's larger 7×7 reconstruction.", "definition": "A binding energy is the energy that takes one electron out of that atom's core shell, with the other electrons relaxed and the nuclei held, as in the main line of an X-ray photoelectron spectrum (XPS). It counts from the clean face's vacuum level, with the substrate's own lines held where they are on the clean face, as spectra are aligned in practice. A measured spectrum counts from the sample's Fermi level, and so lies several eV lower, so it's the distances between the lines here, the substrate's included, that compare with one. A shift is this line less the other, so that a positive one is a higher binding energy. Its initial-state part is the change in the depth of the shell's Kohn–Sham level without a hole, and its final-state part is the rest, which is negative where the hole is better screened. Satellites, multiplets and vibrations are left out.", "method": "Plane-wave PAW DFT in VASP 6.6.1, in r²SCAN, HSE06 and PBEsol, all on that one structure, with a cutoff of 450 eV, real-space projectors, Gaussian smearing of 0.05 eV, a shifted 2×2 mesh, and the Coulomb kernel cut off across the vacuum. The PAW files are Si_GW, H, Mo_sv, O and Cl_GW. Each energy is the difference of two self-consistent total energies, with and without the hole (ΔSCF). The hole is spherical and has no spin, and the rest of the core is frozen. The runs are spin-polarised, with the total moment held at 0 μB. The electron leaves the slab. Our own classical correction turns the thin slab, with a hole in every cell, into a thick solid with one hole. It treats the hole as a charge in a layered dielectric (after Komsa and Pasquarello, Phys. Rev. Lett. 110, 095505, 2013), whose permittivity is the slab's own answer to a field in r²SCAN. With a hole the bands' fillings are held, with few or no empty bands, so VASP's warnings of too few bands and of their order are expected. The energy is minimised until a step gains under 3 meV, or for at most 21 steps (twice, if those still gain over 30), in PBEsol from the ground state's orbitals, and then in each other functional from the last one's. That aims at the state which grows out of the ground state, though where the hole pulls an empty level down, electrons can drift into it. HSE06 took one point of that mesh, plus r²SCAN's change from there to the whole mesh. Charges are Bader's, from critic2, and count the hole's own. They're only a rough guide to a shift, since a hole makes its atom's basin swell, and the border between two atoms of one element moves easily. So a species' gain of Bader electrons overstates what the hole draws from the slab, most of all where its atom is bonded to the surface. A bond here is a distance within about 0.4 Å of the sum of two covalent radii.", "scale": "", "known_errors": "Our lab check was on bare and ended faces of Si, Ge, diamond and SiC, small organic molecules on Si and Ge, and bare III–V faces. r²SCAN missed 31 measured shifts between two lines of one element in one sample by 0.12 eV on average, or 25% of their mean size (HSE06 by 0.12 eV and PBEsol by 0.14 eV), and by 0.6 at most, and had the right sign in 24 of the 25 of 0.2 eV or more. It missed 6 distances between lines of unlike elements by 0.17 eV on average, or 0.06% (HSE06 by 0.16 eV and PBEsol by 0.24 eV), and by 0.3 at most. In a change of those from one species or surface to another it missed by 0.23 eV, or 25% of the changes' mean size. That met our own marks. It had no case like this one, with such a species on this sort of substrate, so these values' errors may be larger. A transition metal's own line in a compound is less sure: r²SCAN missed 6 measured shifts of Ti, Cr, Fe and Co between gases by 0.45 eV on average, or 18% (HSE06 by 0.30 eV). The scale of Mo is set in a metallic crystal, and carries over to other materials less well. On such scales r²SCAN's binding energies of gases were off from measurements by -0.1 to +0.1 eV for Sn, -1.2 to -0.3 eV for Ti, -1.1 to -0.3 eV for Cr, +0.3 to +0.4 eV for Fe and +0.2 to +0.9 eV for Co (at most 0.3%), and no other element was tested. A distance between such a line and another element's has that error too, and shifts between like compounds should be surer. On the molecules by which we chose the PAW files, r²SCAN's shifts differed on average from those of all-electron PySCF, whose whole core relaxes, by 0.17 eV for Mo (3%; 4 molecules; 0.04 eV in the final-state part alone), 0.09 eV for Cl (3%; 7 molecules; 0.03 eV in the final-state part alone), 0.03 eV for O (2%; 8 molecules; 0.05 eV in the final-state part alone) and 0.18 eV for Si (7%; 6 molecules; 0.11 eV in the final-state part alone). In tests on a few insulators and semiconductors, a line moved by 0.03 eV on average and 0.16 at most with the holes twice as far apart, at the same coverage (21 holes, in PBEsol); by 0.03 eV on average and 0.10 at most with a thicker slab (9 holes, in PBEsol); by 0.01 eV on average and 0.08 at most with a finer k-mesh (15 holes, in PBEsol); by 0.03 eV on average and 0.13 at most with a cutoff of 600 eV and exact projectors (9 holes, in r²SCAN). No shift of a surface species from a free molecule was checked against measurements, and such a one also has the error of the face's vacuum level. The lines are for this coverage, and include the field of the species in the other cells. In three PBEsol tests outside metals, a quarter of the coverage moved a line by 0.14 to 0.37 eV, or 14 to 27% of the species' change to the vacuum level. A line also depends on its structure: bonds 0.02 Å shorter moved one molecule's Hf 4f by 0.22 eV.", "not_calculated": "The lines of 1 further sort of atom in or beside the species.", "substrate": {"about": "Its own lines are of a hole on one atom near the clean slab's middle, which is only 4 Å under its outermost atoms, moved by their initial-state shifts to the mean of that element's atoms there.", "binding_energy_eV": {"Si 2p3/2": {"r²SCAN": 104.08, "HSE06": 104.1, "PBEsol": 104.23}}, "electronic_permittivity_in_the_slab's_middle_in_r²SCAN": 13.8, "change_of_the_vacuum_level_from_the_clean_face's_in_r²SCAN_eV": 0.22}, "lines": [{"line": "Mo 3d5/2", "atom": "Mo1", "which_is": "Mo in ClMoO2, bonded to 2 O and Cl, and to Si of the surface", "atoms_like_it_with_itself": 1, "bond_lengths_ang": {"O": [1.91, 1.94], "Cl": [2.27], "surface Si": [2.47]}, "height_over_the_clean_face's_outermost_heavy_atom_ang": 1.0, "doubt": "Its energy was slow to settle, probably as electrons drifted into a level that the hole pulls down. So every functional's value may include some or all of that transfer, and a measured line may be split, or lie higher. The atom has a moment, so its measured line is split by the hole's spin, and this is only about the mean of those parts. In r²SCAN and HSE06 the moments change much with the hole, so that value may include a change of magnetic state.", "binding_energy_eV": {"r²SCAN": 233.86, "HSE06": 233.92, "PBEsol": 233.76}, "shifts": [{"from": "free MoO2Cl2's Mo bonded to 2 O and 2 Cl", "eV": {"r²SCAN": -5.76, "HSE06": -6.36, "PBEsol": -5.38}, "initial-state_part_in_r²SCAN_eV": -2.34, "final-state_part_in_r²SCAN_eV": -3.42}], "in_r²SCAN": {"bader_charge_without_and_with_the_hole_e": [1.36, 0.99], "species'_gain_of_bader_electrons_with_the_hole": 1.03, "moment_without_and_with_the_hole_muB": [0.84, 0.31], "correction_for_the_hole's_images_already_included_eV": 1.79}}, {"line": "Cl 2p3/2", "atom": "Cl2", "which_is": "Cl, bonded to Si of the surface", "atoms_like_it_with_itself": 1, "bond_lengths_ang": {"surface Si": [2.09]}, "height_over_the_clean_face's_outermost_heavy_atom_ang": 0.9, "binding_energy_eV": {"r²SCAN": 203.86, "HSE06": 203.77, "PBEsol": 203.82}, "shifts": [{"from": "free MoO2Cl2's Cl bonded to Mo", "eV": {"r²SCAN": -2.68, "HSE06": -2.82, "PBEsol": -2.75}, "initial-state_part_in_r²SCAN_eV": -0.87, "final-state_part_in_r²SCAN_eV": -1.81}], "in_r²SCAN": {"bader_charge_without_and_with_the_hole_e": [-0.76, -0.04], "species'_gain_of_bader_electrons_with_the_hole": 0.25, "correction_for_the_hole's_images_already_included_eV": 1.95}}, {"line": "O 1s", "atom": "O3", "which_is": "O in ClMoO2, bonded to Mo, and to Si of the surface", "atoms_like_it_with_itself": 2, "bond_lengths_ang": {"Mo": [1.91], "surface Si": [1.7]}, "height_over_the_clean_face's_outermost_heavy_atom_ang": 0.4, "binding_energy_eV": {"r²SCAN": 535.63, "HSE06": 535.47, "PBEsol": 535.75}, "shifts": [{"from": "free MoO2Cl2's O bonded to Mo", "eV": {"r²SCAN": -2.77, "HSE06": -2.98, "PBEsol": -2.71}, "initial-state_part_in_r²SCAN_eV": -0.86, "final-state_part_in_r²SCAN_eV": -1.91}], "in_r²SCAN": {"bader_charge_without_and_with_the_hole_e": [-1.34, -0.84], "species'_gain_of_bader_electrons_with_the_hole": 0.47, "range_of_the_like_atoms'_initial-state_shifts_from_this_one_eV": [0.0, 0.11], "correction_for_the_hole's_images_already_included_eV": 1.9}}, {"line": "Cl 2p3/2", "atom": "Cl4", "which_is": "Cl in ClMoO2, bonded to Mo", "atoms_like_it_with_itself": 1, "bond_lengths_ang": {"Mo": [2.27]}, "height_over_the_clean_face's_outermost_heavy_atom_ang": 2.0, "binding_energy_eV": {"r²SCAN": 203.46, "HSE06": 203.37, "PBEsol": 203.51}, "shifts": [{"from": "free MoO2Cl2's Cl bonded to Mo", "eV": {"r²SCAN": -3.09, "HSE06": -3.22, "PBEsol": -3.06}, "initial-state_part_in_r²SCAN_eV": -1.01, "final-state_part_in_r²SCAN_eV": -2.08}], "in_r²SCAN": {"bader_charge_without_and_with_the_hole_e": [-0.52, 0.06], "species'_gain_of_bader_electrons_with_the_hole": 0.47, "correction_for_the_hole's_images_already_included_eV": 2.09}}, {"line": "Si 2p3/2", "atom": "Si5", "which_is": "surface Si bonded to 3 Si, and to O of the species", "atoms_like_it_with_itself": 1, "bond_lengths_ang": {"Si": [2.37, 2.4, 2.44], "species O": [1.7]}, "height_over_the_clean_face's_outermost_heavy_atom_ang": -1.1, "binding_energy_eV": {"r²SCAN": 104.96, "HSE06": 105.0, "PBEsol": 105.02}, "shifts": [{"from": "the substrate's own line", "eV": {"r²SCAN": 0.89, "HSE06": 0.9, "PBEsol": 0.8}, "initial-state_part_in_r²SCAN_eV": 0.66, "final-state_part_in_r²SCAN_eV": 0.23}], "in_r²SCAN": {"bader_charge_without_and_with_the_hole_e": [0.82, -0.21], "correction_for_the_hole's_images_already_included_eV": 1.8}}, {"line": "Si 2p3/2", "atom": "Si6", "which_is": "surface Si bonded to 3 Si, and to Mo of the species", "atoms_like_it_with_itself": 1, "bond_lengths_ang": {"Si": [2.37, 2.37, 2.39], "species Mo": [2.47]}, "height_over_the_clean_face's_outermost_heavy_atom_ang": -1.2, "binding_energy_eV": {"r²SCAN": 103.92, "HSE06": 103.97, "PBEsol": 104.1}, "shifts": [{"from": "the substrate's own line", "eV": {"r²SCAN": -0.16, "HSE06": -0.13, "PBEsol": -0.13}, "initial-state_part_in_r²SCAN_eV": -0.19, "final-state_part_in_r²SCAN_eV": 0.03}], "in_r²SCAN": {"bader_charge_without_and_with_the_hole_e": [0.2, -1.16], "correction_for_the_hole's_images_already_included_eV": 1.82}}, {"line": "Si 2p3/2", "atom": "Si7", "which_is": "surface Si bonded to 3 Si, and to Cl of the species", "atoms_like_it_with_itself": 1, "bond_lengths_ang": {"Si": [2.32, 2.34, 2.35], "species Cl": [2.09]}, "height_over_the_clean_face's_outermost_heavy_atom_ang": -1.2, "binding_energy_eV": {"r²SCAN": 104.95, "HSE06": 104.99, "PBEsol": 105.0}, "shifts": [{"from": "the substrate's own line", "eV": {"r²SCAN": 0.88, "HSE06": 0.89, "PBEsol": 0.78}, "initial-state_part_in_r²SCAN_eV": 0.61, "final-state_part_in_r²SCAN_eV": 0.27}], "in_r²SCAN": {"bader_charge_without_and_with_the_hole_e": [0.52, -0.63], "correction_for_the_hole's_images_already_included_eV": 1.81}}, {"line": "Si 2p3/2", "atom": "Si8", "which_is": "surface Si bonded to 2 Si, and to O of the species", "atoms_like_it_with_itself": 1, "bond_lengths_ang": {"Si": [2.38, 2.51], "species O": [1.66]}, "height_over_the_clean_face's_outermost_heavy_atom_ang": 0.3, "binding_energy_eV": {"r²SCAN": 104.89, "HSE06": 105.01, "PBEsol": 104.93}, "shifts": [{"from": "the substrate's own line", "eV": {"r²SCAN": 0.82, "HSE06": 0.91, "PBEsol": 0.7}, "initial-state_part_in_r²SCAN_eV": 0.76, "final-state_part_in_r²SCAN_eV": 0.06}], "in_r²SCAN": {"bader_charge_without_and_with_the_hole_e": [0.86, 0.21], "correction_for_the_hole's_images_already_included_eV": 1.85}}], "agreement_of_the_functionals": {"shifts_whose_sign_they_agree_on": 8, "shifts_whose_sign_they_disagree_on": 0, "their_mean_span": "0.25 eV, or 12% of the shifts' mean size"}, "clean_face's_top_atoms'_binding_energies_in_r²SCAN_eV": ["Si bonded to 4 Si, 0.0 Å deep: 104.58", "Si bonded to 3 Si, 0.7 Å deep: 103.16", "Si bonded to 4 Si, 1.3 Å deep: 104.15", "Si bonded to 4 Si, 1.8 Å deep: 104.14"], "structure": {"about": "In Å, with z along the outward normal. The atoms with lines are numbered, and the rest of the species and the slab's nearest atoms follow.", "cell_ang": [[13.315, 0.0, 0.0], [-6.657, 11.531, 0.0], [0.0, 0.0, 22.0]], "atoms": ["Mo1 0.00 0.00 0.00", "Cl2 -2.71 -2.98 -0.09", "O3 -1.74 0.57 -0.55", "Cl4 0.48 -2.00 0.97", "Si5 -2.36 0.87 -2.10", "Si6 0.77 -0.92 -2.16", "Si7 -2.57 -2.91 -2.17", "Si8 1.87 1.52 -0.65", "O 1.14 1.33 0.83", "Si -3.68 -4.82 -2.88", "Si -3.69 -0.97 -2.85", "Si -0.33 -2.92 -2.87", "Si -0.24 0.98 -3.17", "Si 3.02 -1.05 -2.88", "Si 0.89 2.91 -2.31", "Si -3.56 2.91 -2.70", "Si 3.87 0.98 -2.06", "Si 3.08 2.91 -3.11"]}, "run_times": ["the ground state of a slab in VASP, in PBEsol and then r²SCAN, with its answer to a field (92 atoms): 1,513 s on 16 vCPUs (Intel Xeon).", "the ground state of a slab in VASP, in PBEsol and then r²SCAN and then HSE06 (92 atoms): 2,458 s on 16 vCPUs (AMD EPYC).", "a core hole of a slab in VASP, in PBEsol and then r²SCAN, 8 runs (92 atoms): 716 to 1,503 s each on 16 vCPUs (AMD EPYC, Intel Xeon).", "a core hole of a slab in VASP, in PBEsol and then r²SCAN and then HSE06, 8 runs (92 atoms): 1,355 to 1,958 s each on 16 vCPUs (AMD EPYC, Intel Xeon)."]}